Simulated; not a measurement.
{"formula": "Ag2TiF6", "space_group": "P-31m", "property": "dielectric response", "method": {"name": "r²SCAN perturbation theory, at 0 K", "program": "dft", "known_error": "In our tests against measurements, in r²SCAN, electronic permittivities under 5, in transition metals' compounds, were typically 10% off (4 crystals), and static ones under 20 were 4% off (85, mostly measured at room temperature)."}, "notes": ["The indices and the reflectance, at normal incidence, hold well below the gap and above the vibrations, and the polarisability is by Clausius and Mossotti's relation. A single permittivity is a mean over directions, and the single index and the reflectance follow from the mean electronic permittivity. The principal indices are listed lowest first, and the birefringence is their spread.", "Tensors have x along a and y in the plane of a and b, and a Born tensor is that of the atom at its site's listed position, with a row for each direction of the field.", "The listed frequencies are harmonic, at Γ and transverse, with each degenerate set given once, and a negative one is imaginary. Stability away from Γ wasn't calculated.", "The remaining notes are on the crystal's structure and ground state.", "r²SCAN puts Cu's and Ag's filled d levels too high, so such a compound's gap is typically 1 to 2 eV too narrow, and can close."], "caution": "Some of these results are doubtful; see the notes after them.", "values": {"static_permittivity": 9.04, "electronic_permittivity": 3.07, "ionic_permittivity": 5.97, "refractive_index": 1.75, "principal_refractive_indices": [1.749, 1.749, 1.758], "birefringence": 0.009, "reflectance_below_the_gap": 0.075, "electronic_polarisability_Å3_per_formula_unit": 12.7, "static_permittivity_tensor": [[8.46, 0, 0], [0, 8.46, 0], [0, 0, 10.2]], "electronic_permittivity_tensor": [[3.06, 0, 0], [0, 3.06, 0], [0, 0, 3.09]], "born_charges_e": [{"site": "Ag", "mean": 1.41, "tensor": [[1.4, 0, 0], [0, 1.4, 0], [0, 0, 1.41]]}, {"site": "Ti", "mean": 5.12, "tensor": [[4.94, 0, 0], [0, 4.94, 0], [0, 0, 5.47]]}, {"site": "F", "mean": -1.32, "tensor": [[-1.75, 0, 0.9], [0, -0.83, 0], [0.96, 0, -1.38]]}], "infrared_active_frequencies_cm-1": [101, 117, 174, 258, 274, 503, 519], "permittivity_that_each_adds": [2.0, 1.69, 0.35, 0.05, 0.17, 1.09, 0.63], "other_optical_frequencies_cm-1": [-15, 49, 121, 159, 221, 266, 267, 448, 596], "highest_polar_longitudinal_frequency_cm-1": 668}, "structure": {"cell": {"a": 5.503, "c": 4.952}, "sites": [["Ag", "2c", "1/3", "2/3", 0], ["Ti", "1b", 0, 0, 0.5], ["F", "6k", 0.2787, 0, 0.2814]], "relaxed_in": "r²SCAN", "starting_structure": "a guess, made by putting other elements into another crystal's structure, and relaxing or resizing it with learned potentials"}, "ground_state": {"method": "r²SCAN", "program": "dft", "energy_above_hull_meV_per_atom": 0, "magnetic_order": "none"}, "notes_on_the_results": {"notes": ["Of the 5.97 that the ions add to the mean permittivity, 2.00 comes from the vibration at 101 cm⁻¹ (kinetic energy 61% F and 31% Ag), 1.69 from that at 117 cm⁻¹ (58% F and 38% Ag) and 1.09 from that at 503 cm⁻¹ (54% F and 46% Ti).", "The lowest optical vibration's kinetic energy is 79% Ag and 21% F, and the highest one's 100% F.", "The lowest frequency is too near zero to tell whether the crystal would distort, since for such a vibration a real one under 20 cm⁻¹ can't be told from an imaginary one.", "The structure's symmetry forbids piezoelectricity."]}, "run_times": {"this_property": ["r²SCAN DFPT Γ-point phonons, permittivity and Born charges with their ground state (9 atoms, 80 k-points, further k-points of its own for the field's response): 21 s on 16 vCPUs (Intel Xeon)."]}}